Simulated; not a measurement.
{"formula": "Fe5Te4", "space_group": "C2/m", "property": "Bader charges", "method": {"name": "r²SCAN, with Bader's analysis of the density", "program": "our DFT code", "known_error": "In our tests on over 100 crystals, our DFT code's and VASP's mean charges of an element differed by 0.01 e in the median, and by about 0.3 e at most, in perchlorates, where our DFT code's match a calculation with all the electrons."}, "notes": ["Sites are numbered by element in the order of the structure's list, and are given only where an element's atoms differ by 0.05 e or more.", "A Bader charge is not an oxidation state: in a salt it's usually smaller, and in an alloy it also counts how the atoms share the space.", "Our own script averages the atoms' charges, and gives any maximum of the density on a bond between two like atoms of a non-metal or metalloid to those atoms.", "Electrons between the atoms, as in an electride, count as an atom's unless the density has a maximum there.", "The values leave out spin–orbit coupling.", "The remaining notes are on the crystal's structure and ground state.", "r²SCAN can give a metal moments that are too large, or that the real one lacks, and can choose the wrong order.", "r²SCAN puts the magnetic metals Cr, Fe and Co too low in energy beside many of their compounds, so this crystal's energy above the hull may be too high."], "structure": {"cell": {"a": 13.273, "b": 4.034, "c": 9.403, "beta": 133.79}, "sites": [["Fe", "2a", 0, 0, 0], ["Fe", "4i", 0.337, 0, 0.7409], ["Fe", "4i", 0.4136, 0, 0.0614], ["Te", "4i", 0.0718, 0, 0.3491], ["Te", "4i", 0.2739, 0, 0.1992]], "relaxed_in": "r²SCAN", "starting_structure": "a calculated one from the Alexandria database"}, "values": {"mean_charges_e": {"Fe": 0.41, "Te": -0.51}, "charges_of_unlike_sites_e": {"Fe1": 0.27, "Fe2": 0.45, "Fe3": 0.43}, "mean_basin_volumes_Å3": {"Fe": 12.0, "Te": 30.4}}, "ground_state": {"method": "r²SCAN", "program": "our DFT code", "energy_above_hull_meV_per_atom": 51, "magnetic_order": "antiferromagnetic"}, "run_times": {"this_property": ["Our DFT code, r²SCAN single point with Bader charges (18 atoms, 270 k-points, spin-polarised): 2.2 min on 16 vCPUs (AMD EPYC)."]}}